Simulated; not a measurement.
{"formula": "CeNiF6", "space_group": "Fm-3m", "property": "effective masses", "method": {"name": "r²SCAN+U without spin–orbit coupling or phonons, as the bare bands' conductivity masses, averaged over each edge's carriers at 300 K", "program": "The DFT code and BoltzTraP2 26.3.1"}, "notes": ["The distance to the next band is the least at one k-point, among the states within 0.1 eV of the edge.", "A density-of-states mass is that of one band with both spins which would hold as many carriers.", "The moments are held in their order, which a real crystal may have lost at 300 K. Another order, even of nearly the same energy, can halve or double a heavy mass.", "Values are capped at 50 mₑ. A heavier mass is only rough, and the interpolation's noise can make it far too light.", "These masses can depend strongly on the U, and with the same U two codes differed by a quarter in one of our tests. Real carriers in such a crystal may hop as small polarons, which are left out.", "The remaining notes are on the crystal's structure and ground state.", "In our tests on five chlorides and bromides, the gap in r²SCAN with a U was up to 1.5 eV too narrow. We have tested no fluoride, whose gap may be several eV too narrow.", "r²SCAN+U can choose the wrong magnetic order, or give one to a crystal that really has none."], "caution": "Some of these results are doubtful; see the notes after them.", "values": {"electron_mass_mₑ": "over 50", "electron_density_of_states_mass_mₑ": 39, "effective_density_of_conduction_states_at_300_K_per_cm3": 6e+21, "conduction_bottom_at": "Γ", "distance_to_the_next_conduction_band_of_its_spin_eV": 0.15, "distance_to_the_conduction_bottom_of_the_other_spin_eV": 0.09, "hole_mass_mₑ": 8.5, "hole_density_of_states_mass_mₑ": 18, "effective_density_of_valence_states_at_300_K_per_cm3": 1.9e+21, "valence_top_at": "X", "distance_to_the_next_valence_band_of_its_spin_eV": 0.0, "distance_to_the_valence_top_of_the_other_spin_eV": 0.17}, "structure": {"cell": {"a": 8.311}, "sites": [["Ce", "4a", 0, 0, 0], ["Ni", "4b", 0.5, 0.5, 0.5], ["F", "24e", 0.2606, 0, 0]], "relaxed_in": "r²SCAN+U (U = 1 eV on Ce and 2.4 eV on Ni)", "starting_structure": "a calculated one from the Alexandria database"}, "ground_state": {"method": "r²SCAN+U", "program": "dft", "energy_above_hull_meV_per_atom": 50, "magnetic_order": "ferromagnetic", "kind_of_order_is_decided_in_this_method": false}, "notes_on_the_results": {"notes": ["Electrons, whose edge lies at Γ: 10000 mₑ in all directions. Their density-of-states mass, that of one band with both spins which would hold as many carriers as all their valleys do, is 38.7 mₑ. At the edge's own wavevector, the next band of its spin lies 0.23 eV higher. Among the states within 0.1 eV of the edge, that vertical distance falls to about 0.15 eV. The other spin's edge lies about 0.09 eV higher.", "Two bands of one spin meet at the valence top, to within 5 meV.", "The conduction band may be cerium's 4f, which r²SCAN misplaces.", "The remaining notes are on the crystal's structure and ground state.", "The magnetic order is undecided, since the lowest states are too close to rank with confidence."], "on_the_method": {"known_error": "We have no test on magnets or on bands as narrow as its electrons' and holes', whose masses depend strongly on the functional and the U, and whose real carriers often hop as small polarons."}}, "run_times": {"this_property": ["r²SCAN+U single point with band energies, 2 runs (8 atoms, 8×8×8 k-mesh, spin-polarised): 17 s (bands at 1 k-point) and 20 s (bands at 20 k-points) on 4 vCPUs (AMD EPYC).", "r²SCAN+U single point with band energies, 4 runs (8 atoms, 8×8×8 k-mesh, spin-polarised): from 8 s (bands at 123 k-points) to 24 s (bands at 320 k-points) on 16 vCPUs, summing to 64 s.", "BoltzTraP2, band interpolation and Boltzmann transport (8 atoms, 17 bands, 222 irreducible k-points): 10 s on 4 vCPUs (AMD EPYC).", "Together these used 20 vCPU-minutes."]}}